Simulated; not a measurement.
{"formula": "Y3Au2Zn3", "space_group": "Cmcm", "property": "relaxed structure and formation energy", "method": {"name": "r²SCAN", "program": "our DFT code", "known_error": "On alloys and other crystals with few anions or none in our tests, it missed measured formation enthalpies by 0.05 eV per atom and volumes by 1.5% on average. Its competing phases and elements may have used any of our builds. Put on one zero, their energies agreed within 0.13 meV per atom in nine of ten, but about one magnetic run in fifty ended in another state."}, "notes": ["A learned potential took the relaxation's first steps, and DFT finished it. No distortion of lower symmetry was looked for, except any that an order of spins or orbitals brings, so the crystal may be unstable against one.", "The values with spin–orbit coupling rest on a further run, with no atom moved. All the others leave it out. In our tests on six compounds, our DFT code and VASP differed by 0.01 eV per atom on average in the coupling's effect on the formation energy.", "The hull is built from a list of measured and predicted phases of these elements, in the same method. Most of those were relaxed by a learned potential and then loosely by DFT, which in a few left the potential's cell as it was.", "In our tests the cohesive energies of 22 transition metals missed by 0.4 eV per atom on average, and a compound carries its elements' errors in proportion.", "The states at the Fermi level are averaged over about 0.1 eV.", "A label such as Y1 counts that element's sites, in the structure's order.", "The formation energy is relative to hcp Y (ferromagnetic in r²SCAN, unlike the real metal; the moments lower that metal by about 40 meV per Y atom), fcc Au and hcp Zn.", "Our list of phases has no other structure of this formula, so none was compared."], "structure": {"cell": {"a": 4.457, "b": 10.397, "c": 14.705}, "sites": [["Y", "4c", 0, 0.1321, 0.25], ["Y", "8f", 0, 0.4034, 0.103], ["Au", "8f", 0, 0.3025, 0.6051], ["Zn", "4c", 0, 0.847, 0.25], ["Zn", "8f", 0, 0.1068, 0.0407]], "relaxed_in": "r²SCAN", "before_relaxation": {"source": "a calculated one from the Alexandria database", "space_group": "Cmcm", "cell": {"a": 4.489, "b": 10.468, "c": 14.82}, "sites": [["Y", "4c", 0, 0.1346, 0.25], ["Y", "8f", 0, 0.4061, 0.1043], ["Au", "8f", 0, 0.2999, 0.605], ["Zn", "4c", 0, 0.8515, 0.25], ["Zn", "8f", 0, 0.1074, 0.0404]]}}, "values": {"formation_energy_eV_per_atom": -0.638, "energy_above_hull_meV_per_atom": 52, "cohesive_energy_eV_per_atom": 3.59, "band_gap_eV": 0.0, "states_at_fermi_level_per_eV_per_atom": 0.75, "unenhanced_sommerfeld_coefficient_mJ_per_K2_per_mol_of_atoms": 1.77, "density_g_per_cm3": 8.35, "volume_Å3_per_atom": 21.3, "magnetic_order": "none", "formation_energy_with_spin_orbit_eV_per_atom": -0.662, "band_gap_with_spin_orbit_eV": 0.0, "states_at_fermi_level_with_spin_orbit_per_eV_per_atom": 0.69, "dimensions_of_bonding": 3, "is_polar": false, "nearest_neighbours_Å": {"Zn–Zn": 2.52, "Au–Zn": 2.6, "Y–Zn": 2.96, "Y–Au": 3.06}, "neighbours": {"Y1": "5 Zn (1 at 2.96, 2 at 3.09 and 2 at 3.16 Å), 4 Au at 3.16 Å and 2 Y at 3.55 Å", "Y2": "4 Au (1 at 3.06, 2 at 3.09 and 1 at 3.24 Å), 7 Zn at 3.07 to 3.22 Å and 2 Y at 3.55 and 3.63 Å", "Au": "4 Zn (2 at 2.60, 1 at 2.64 and 1 at 2.96 Å) and 6 Y at 3.06 to 3.24 Å", "Zn1": "2 Au at 2.64 Å (108° apart) and 7 Y (1 at 2.96 and 6 at 3.16 Å)", "Zn2": "1 Zn at 2.52 Å, 3 Au (2 at 2.60 and 1 at 2.96 Å) and 6 Y at 3.07 to 3.22 Å"}, "shortest_distances_of_other_pairs_Å": {"Au–Au": 3.96}, "lowest_mixture_of_other_formulas": [{"formula": "YZn2", "space_group": "Imma", "share_of_atoms": 0.375, "formation_energy_eV_per_atom": -0.453, "structure_is_by_analogy": true}, {"formula": "YAuZn", "space_group": "Pnma", "share_of_atoms": 0.375, "formation_energy_eV_per_atom": -0.749, "structure_is_by_analogy": true}, {"formula": "YAu", "space_group": "Cmcm", "share_of_atoms": 0.25, "formation_energy_eV_per_atom": -0.957, "structure_is_from": "the Materials Project"}], "energy_above_that_mixture_meV_per_atom": 52}, "notes_on_the_results": {"notes": ["No lower state came from starting with parallel or opposed spins."]}, "run_times": {"relaxation_and_ground_state": ["The learned potential PET-MAD, first guess at the structure, which DFT may not use (16 atoms): 12 s on 4 vCPUs (AMD EPYC).", "Our DFT code, r²SCAN single point, 2 runs (16 atoms): 18 s (120 k-points, light settings) and 30 s (30 k-points, spin-polarised) on 4 vCPUs (AMD EPYC).", "Our DFT code, r²SCAN single point, 9 runs: from 9 s (16 atoms, 120 k-points, spin-polarised, light settings) to 27 s (32 atoms, 60 k-points, spin-polarised, light settings) on 16 vCPUs (AMD EPYC), summing to 2.4 min.", "Our DFT code, r²SCAN relaxation (16 atoms, 120 k-points, 7 steps): 23 s on 16 vCPUs (AMD EPYC).", "Our DFT code, r²SCAN single point with band energies (16 atoms, 180 k-points, bands at 147 k-points): 21 s on 16 vCPUs (AMD EPYC).", "Our DFT code, r²SCAN single point with density of states (16 atoms, 54 k-points, 432-point k-mesh for the density of states): 13 s on 16 vCPUs (AMD EPYC).", "Our DFT code, r²SCAN+SOC single point with density of states (16 atoms, 54 k-points, 432-point k-mesh for the density of states): 46 s on 16 vCPUs (AMD EPYC).", "Together these used 70 vCPU-minutes."]}}